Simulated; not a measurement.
{"formula": "Ag2InAlSe4", "space_group": "I-4", "property": "point defect", "of": {"defect": "In vacancy"}, "method": {"name": "r²SCAN+rVV10 supercell at one k-point, searched from several starting structures in PBEsol, corrected for its size, and set against HSE06's band edges", "program": "VASP 6.6.1, with our DFT code for the band edges and the permittivity, and pydefect 0.10.1 for the correction", "known_error": "This sort of defect wasn't checked systematically, but donors' levels deeper than 0.1 eV were 0.4 eV from measured ones on average, and anion vacancies' 0.6 eV; formation energies were 0.5 eV off for Schottky and Frenkel pairs, nearly all in halides, and a like calculation of neutral oxygen vacancies was 0.8 eV off."}, "notes": ["Charges from +3 to −3 were calculated, in a supercell of 48 atoms whose images lie 11.1 Å apart. There, at one mean-value k-point, away from Γ, VASP relaxed 34 defect structures with PBEsol, and then, with r²SCAN+rVV10, the best at each charge that the defect held. A relaxation stops, often at its first step in the second functional, once it is predicted to gain under 4 meV more in the first or 8 meV in the second, and that gain is counted. One that runs out of steps may have up to 50 meV left. The size correction (after Kumagai and Oba) uses a static permittivity of 9.6 to 9.7 by axis.", "The remaining notes are on the crystal's structure and ground state.", "r²SCAN+rVV10 puts Cu's and Ag's filled d levels too high, so such a compound's gap is typically 0.6 to 1.1 eV too narrow, and can close."], "caution": "Some of these results are doubtful; see the notes after them.", "structure": {"cell": {"a": 6.051, "c": 11.316}, "sites": [["Ag", "2a", 0, 0, 0], ["Ag", "2c", 0, 0.5, 0.25], ["In", "2b", 0, 0, 0.5], ["Al", "2d", 0, 0.5, 0.75], ["Se", "8g", 0.2292, 0.2652, 0.632]], "relaxed_in": "r²SCAN+rVV10", "starting_structure": "a calculated one from the Materials Project"}, "values": {"stable_charges": null, "transition_levels": null, "formation_energy_with_fermi_level_at_valence_band_top_eV": null, "formation_energy_with_fermi_level_in_mid_gap_eV": null}, "ground_state": {"method": "r²SCAN+rVV10", "program": "our DFT code", "energy_above_hull_meV_per_atom": 1, "magnetic_order": "none"}, "notes_on_the_results": {"notes": ["The band edges are HSE06's, by our DFT code, 1.6 eV apart. Aligned by the mean electrostatic potential, HSE06's valence-band top lies 0.38 eV below r²SCAN+rVV10's, and its conduction-band bottom 0.21 eV above r²SCAN+rVV10's, whose gap is 1.01 eV with the supercell's settings. Unless it is said below, a deep level stays put while those edges move, so its depth changes by that edge's shift.", "The defect's levels aren't settled, since at a charge of +1 the whole cell rearranged. Started from the same rearrangement, the perfect supercell gains nothing that matters in PBEsol, so the rearrangement is the defect's own, and reaches too far for this cell.", "The study goes on without counting those runs of the defect, so none of the numbers below is settled. As the Fermi level rises through the gap, the defect's charge goes from +2 to −1, then −2, then −3. (+2/−1) lies 0.31 eV above the valence-band top and 1.30 eV below the conduction-band bottom. It takes more than one electron at once (negative U), and there the charge +1 lies 0.15 eV higher and 0 lies 0.22 eV higher by a hydrogen-like estimate. (−1/−2) lies 0.91 eV above the valence-band top and 0.70 eV below the conduction-band bottom. (−2/−3) lies 1.42 eV above the valence-band top and 0.19 eV below the conduction-band bottom.", "At a charge of −3, its 4 nearest Se (at first 2.59 Å away) move about 0.3 Å inwards. At a charge of −2, with one unpaired electron and 40% of the atoms' spin on three Se, its 4 nearest Se (at first 2.59 Å away) move about 0.3 Å inwards. At a charge of −1, its 4 nearest Se (at first 2.59 Å away) move by 0.2 to 0.4 Å inwards. At a charge of +2, with one unpaired electron and 73% of the atoms' spin on four Se, one Se atom nearby moves 2.9 Å, into the empty site, and then has 3 Se at 2.50 to 2.60 Å.", "Formation energy, not settled: 2.16 eV with the Fermi level in mid-gap (2.04 eV at the valence-band top and 0.47 eV at the conduction-band bottom), under the conditions of growth that favour the defect most, with a chemical potential, counted from the element at 0 K, of −1.73 eV for In, in equilibrium with solid AgInSe₂ from the Materials Project and solid AgSe₂ (structure by analogy). Under the conditions that favour it least, it costs 0.91 eV more.", "At a charge of −2 the defect can capture a hole from the valence-band top, which frees 0.91 eV. Its luminescence isn't settled, since its levels aren't, so these numbers are only for information. The atoms then move, by 3.0 amu^½ Å in mass-weighted distance, and give 0.08 eV to phonons, so the emission peaks at 0.83 eV. Of that relaxation, 0.05 eV is the correction for the cell's size, mostly for the ions' polarisation beyond it. The motion and its forces are only those within the cell. They relax too little within the cell for the phonons' energy to be told from noise, but by a classical estimate the band is 0.15 eV wide at half its height at 300 K. As it came, that energy is 28 meV, for a Huang–Rhys factor of 2.8, which is only for information. The two states' parabolas cross 2.2 eV up, which is the classical barrier to capture without light. Any error in HSE06's gap passes into these energies.", "At a charge of +2, +1 and −1 at least one starting structure didn't settle, or rearranged the whole cell, and is left out. At a charge of −1 or above, the vacancy's holes can bond the anions around it in many ways. So further starting structures brought those anions together, or moved one towards the empty site. The most promising new structures, if any, were also relaxed in r²SCAN+rVV10, and count where it finds them clearly lower. A still lower one isn't ruled out. That near the conduction-band bottom, and at so high a charge, (−2/−3) may not lie in the gap at all, given the error of the correction for the cell's size.", "These further numbers aren't settled. Another state at a charge of +1 isn't counted, since the whole cell rearranged. If it is counted, then by r²SCAN+rVV10's own states, at +3, +2, +1, 0, −1, −2 and −3, (+2/+1) lies 0.17 eV above the valence-band top, and (+1/−1) lies 0.37 eV above the valence-band top.", "At a charge of +2 it has in effect become Se on In's site beside a vacancy of Se. No barrier to that change was calculated, so a plain vacancy may persist, with other levels. Only the nearest neighbours are listed, so longer bonds may be left out."]}, "run_times": {"this_property": ["Our DFT code, r²SCAN single point, 2 runs (8 atoms): 12 s (200 k-points) and 14 s (4×4×4 k-mesh) on 4 vCPUs.", "Our DFT code, r²SCAN single point with band energies, 3 runs (8 atoms): from 7 s (5×5×5 k-mesh, bands at 4 k-points) to 13 s (4×4×4 k-mesh, bands at 3 k-points) on 4 vCPUs, summing to 31 s.", "Our DFT code, HSE06 single point with band energies (8 atoms, 75 k-points, bands at 2 k-points): 43 s on 16 vCPUs (AMD EPYC).", "Our DFT code, r²SCAN DFPT Γ-point phonons, permittivity and Born charges with their ground state (8 atoms, 5×5×5 k-mesh, 8×8×8 k-mesh for the density and further k-points of its own for the field's response): 3.4 min on 4 vCPUs (AMD EPYC).", "pydefect, finite-size charge corrections, 46 runs: 2 to 3 s each on 4 vCPUs, summing to 1.7 min.", "Its runs, timed or not, include those on the perfect crystal, and any on an element, but not those behind its hull of competing phases."]}}